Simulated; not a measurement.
{"material": "HfW₂ on ZnTe(001)", "family": "metallic compounds on III–V and II–VI semiconductors", "design": {"semiconductor": "ZnTe", "face": "(001)", "contact": "HfW2"}, "name": "HfW₂ on ZnTe(001)", "semiconductor": "ZnTe", "semiconductor_face": "(001)", "contact": "HfW2", "contact_structure": "relaxed from COD 1538989", "contact_space_group": "Fd-3m", "spin": "none, so any magnetic order is left out", "terminating_element": null, "segregated_element": null, "method": "Periodic cells of alternating semiconductor and contact, each with two interfaces and its own orientation of the contact, which takes the strain. The learned potential PET-MAD chose each cell's endings and arrangement. Our DFT code then relaxed all but the semiconductor's middle in r²SCAN (PAW, 480 eV). A barrier joins r²SCAN's Fermi level to the bulk's HSE06 band edges through the electrostatic potential in that middle, with spin–orbit coupling in the valence edge. It and the interface energy are means of the cell's two interfaces. The interface energy is against the bulk semiconductor and the strained contact, whose strain energy is the learned potential's, at the chemical potentials given, which are in the middle of any range that is left free, and against the pure element for any added atoms. That with no reservoir has each cell at the potentials that favour it least, of those that the two crystals allow. A relaxation has settled once its forces are under 0.12 eV/Å and the next step promises under 0.03 eV, or once they are under 0.35 eV/Å and two steps have gained under 0.03 eV.", "check_against_measurements": {"summary": "This method failed its comparison with measurements on such contacts. Against 47 published barriers of cleanly laid contacts on III–V crystals, nearly all pure metals and two on an antimony-covered face, it was 0.30 eV off (root mean square), and 0.19 eV too low on average. The difference between two contacts on one crystal was 0.22 eV off, which is worse than the 0.17 eV of predicting none, though the difference between two semiconductors under one metal did beat that. These compounds, the ordered alloys and interface energies are unchecked. So these values are this method's, and aren't known to be a real contact's.", "properties": {}}, "notes": ["every interface is clean and at 0 K; the search lets the outer 3 to 4 Å of each crystal mix, which for a reactive metal can take up most or all of the contact, as that may be only 11 Å thick", "the search is short and can miss the lowest arrangement, and the barriers have no image lowering or band bending", "the k-mesh is shifted to leave out the zone's centre, so states at a band's very edge aren't sampled; a negative barrier means that the Fermi level lies in the band, and its size is rough", "VASP supplied the band edges' small steps from the k-mesh to the true extrema, and the spin–orbit shift", "the comparison with measurements above has no II–VI crystal; in a separate one, electron barriers on ZnS, ZnTe and CdTe were nearly 0.4 eV too low"], "caution": "Some of these results are doubtful; see the notes after them.", "electron_barrier_eV": 1.31, "hole_barrier_eV": 0.65, "hse06_band_gap_eV": 1.96, "interface_energy_J_per_m2": 0.93, "interface_energy_with_no_reservoir_J_per_m2": 1.32, "values_are": "means over the cells", "cells_without_a_result": 0, "barrier_standard_error_eV": 0.1, "barrier_standard_error_is": "from the 0.14 eV by which such a contact's cells usually scatter", "chemical_potentials_against_the_elements_eV": {"Zn": -0.57, "Te": -0.57, "Hf": -0.25, "W": -0.12}, "cells": [{"contact_face": "(110)", "contact_strains_percent": [-1.3, -6.9], "area_angstrom2": 112.2, "formula": "Hf33Te53W53Zn48", "electron_barrier_eV": 1.28, "hole_barrier_eV": 0.68, "interface_energy_J_per_m2": 1.08, "rough_electron_barriers_at_the_semiconductors_upper_and_lower_faces_from_the_field_in_its_middle_eV": [1.34, 1.23], "k_mesh": [4, 2, 1], "largest_force_eV_per_angstrom": 0.062, "relaxation_settled": true, "thickest_mixed_layer_angstrom": 2.9, "contact_atoms": 86, "contact_atoms_over_3.6_angstrom_from_the_semiconductors": 48, "structure_from_the_learned_potential": {"lattice_angstrom": [[8.647, 0.0, 0.0], [0.0, 12.971, 0.0], [2.032, 3.616, 38.65]], "species": ["W", "Hf", "W", "W", "Hf", "Hf", "Hf", "W", "W", "W", "Hf", "Hf", "W", "W", "W", "W", "W", "W", "Zn", "Hf", "Hf", "Hf", "Hf", "Hf", "Hf", "W", "W", "W", "W", "W", "Te", "Te", "Te", "Te", "Hf", "Te", "Zn", "Te", "Zn", "Hf", "Zn", "Zn", "Zn", "Te", "Te", "Te", "Te", "Te", "Te", "Zn", "Zn", "Zn", "Zn", "Zn", "Zn", "Te", "Te", "Te", "Te", "Te", "Te", "Zn", "Zn", "Zn", "Zn", "Zn", "Zn", "Te", "Te", "Te", "Te", "Te", "Te", "Zn", "Zn", "Zn", "Zn", "Zn", "Zn", "Te", "Te", "Te", "Te", "Te", "Te", "Zn", "Zn", "Zn", "Zn", "Zn", "Zn", "Te", "Te", "Te", "Te", "Te", "Te", "Zn", "Zn", "Zn", "Zn", "Zn", "Zn", "Te", "Te", "Te", "Te", "Te", "Te", "Zn", "Zn", "Zn", "Zn", "Zn", "Zn", "Te", "Te", "Te", "Te", "Te", "Te", "Zn", "Zn", "Zn", "Zn", "Zn", "Zn", "Hf", "Te", "Te", "Te", "Te", "Te", "W", "W", "W", "W", "W", "W", "Hf", "Hf", "Hf", "Hf", "Hf", "Hf", "W", "W", "W", "W", "W", "W", "Hf", "Hf", "Hf", "Hf", "Hf", "Hf", "W", "W", "W", "W", "W", "W", "W", "W", "W", "W", "W", "W", "W", "W", "W", "Hf", "Hf", "Hf", "W", "W", "W", "Hf", "Hf", "Hf", "W", "W", "W", "W", "W", "W"], "cartesian_positions_angstrom": [[7.436, 5.158, -17.557], [1.688, 5.694, -17.515], [4.518, 9.442, -17.514], [0.213, 2.973, -17.483], [4.539, 4.556, -17.501], [7.408, 0.249, -17.47], [4.538, 1.368, -17.468], [5.972, 7.293, -17.505], [1.644, 0.809, -17.452], [3.076, 11.614, -17.464], [1.621, 8.904, -17.48], [7.396, 10.01, -17.454], [6.704, 3.018, -16.092], [8.143, 7.341, -16.111], [3.816, 7.3, -16.095], [0.864, 11.623, -16.068], [5.233, 11.571, -16.038], [2.364, 2.951, -16.018], [5.999, 0.812, -14.989], [0.278, 4.735, -15.006], [2.992, 9.943, -14.956], [5.963, 5.641, -14.923], [3.152, 0.329, -14.839], [0.152, 1.332, -14.75], [5.966, 8.844, -14.835], [4.538, 2.992, -14.674], [3.1, 5.143, -14.675], [1.691, 7.33, -14.663], [7.354, 11.593, -14.529], [0.141, 9.428, -14.5], [7.147, 3.392, -13.272], [1.267, 11.772, -13.292], [7.937, 6.986, -13.21], [4.879, 11.112, -13.176], [1.976, 3.228, -13.026], [4.155, 7.188, -13.025], [7.232, 0.385, -12.404], [4.147, 1.55, -12.256], [1.553, 8.94, -12.262], [4.584, 4.41, -12.007], [7.357, 10.092, -12.154], [1.082, 1.134, -11.496], [6.28, 6.48, -10.925], [2.16, 4.365, -10.259], [6.667, 12.782, -9.928], [6.518, 8.821, -9.944], [2.106, 8.307, -9.89], [2.164, 12.476, -9.798], [6.453, 4.152, -9.768], [4.383, 0.069, -8.537], [4.24, 8.802, -8.452], [0.039, 8.686, -8.378], [0.081, 12.912, -8.338], [4.19, 4.352, -8.377], [0.146, 4.325, -8.371], [4.312, 2.168, -6.914], [4.31, 6.561, -6.932], [4.337, 10.891, -6.886], [0.029, 2.156, -6.896], [-0.004, 6.483, -6.894], [8.639, 10.774, -6.803], [6.486, 10.809, -5.35], [6.486, 2.162, -5.35], [6.486, 6.486, -5.35], [2.162, 10.809, -5.35], [2.162, 2.162, -5.35], [2.162, 6.486, -5.35], [6.486, 12.971, -3.822], [6.486, 4.324, -3.822], [6.486, 8.647, -3.822], [2.162, 12.971, -3.822], [2.162, 4.324, -3.822], [2.162, 8.647, -3.822], [0.0, 8.647, -2.293], [0.0, 0.0, -2.293], [0.0, 4.324, -2.293], [4.324, 8.647, -2.293], [4.324, 0.0, -2.293], [4.324, 4.324, -2.293], [0.0, 10.809, -0.764], [0.0, 2.162, -0.764], [0.0, 6.486, -0.764], [4.324, 10.809, -0.764], [4.324, 2.162, -0.764], [4.324, 6.486, -0.764], [2.162, 6.486, 0.764], [2.162, 10.809, 0.764], [2.162, 2.162, 0.764], [6.486, 6.486, 0.764], [6.486, 10.809, 0.764], [6.486, 2.162, 0.764], [2.162, 8.647, 2.293], [2.162, 12.971, 2.293], [2.162, 4.324, 2.293], [6.486, 8.647, 2.293], [6.486, 12.971, 2.293], [6.486, 4.324, 2.293], [4.324, 4.324, 3.822], [4.324, 8.647, 3.822], [4.324, 0.0, 3.822], [8.647, 4.324, 3.822], [8.647, 8.647, 3.822], [8.647, 0.0, 3.822], [4.324, 6.486, 5.35], [4.324, 10.809, 5.35], [4.324, 2.162, 5.35], [8.647, 6.486, 5.35], [8.647, 10.809, 5.35], [8.647, 2.162, 5.35], [6.456, 2.027, 6.922], [6.486, 6.418, 6.803], [6.495, 10.858, 6.836], [2.168, 2.34, 6.875], [2.168, 6.548, 6.952], [2.145, 10.728, 6.88], [6.95, 4.276, 8.25], [6.143, 8.639, 8.26], [2.5, 4.394, 8.433], [2.118, 0.062, 8.294], [1.954, 8.701, 8.482], [6.392, 12.787, 8.614], [3.973, 9.363, 10.08], [3.877, 12.467, 10.201], [0.623, 4.003, 10.209], [0.71, 0.552, 10.424], [6.429, 4.984, 10.575], [6.822, 8.329, 10.653], [6.184, 11.061, 11.087], [4.08, 6.453, 11.342], [0.384, 6.81, 11.347], [3.333, 2.426, 11.382], [1.059, 10.742, 11.359], [6.927, 2.027, 11.42], [3.731, 10.928, 12.53], [0.805, 2.275, 12.634], [5.141, 8.78, 12.709], [8.027, 4.412, 12.738], [2.236, 0.092, 12.78], [6.553, 6.553, 12.79], [5.082, 0.549, 13.031], [2.271, 8.258, 13.024], [2.217, 4.923, 13.035], [8.028, 12.572, 13.074], [5.158, 3.903, 13.098], [7.946, 9.271, 13.08], [5.836, 10.917, 14.149], [1.577, 10.914, 14.195], [0.088, 6.58, 14.223], [4.4, 6.598, 14.223], [2.943, 2.251, 14.228], [7.306, 2.274, 14.238], [0.792, 3.867, 15.611], [0.811, 0.664, 15.603], [3.698, 9.304, 15.595], [3.672, 12.512, 15.607], [6.576, 4.985, 15.629], [6.553, 8.189, 15.619], [2.243, 6.586, 15.626], [8.007, 10.91, 15.618], [5.122, 2.258, 15.639], [0.812, 8.759, 15.63], [6.559, 0.096, 15.633], [3.677, 4.416, 15.651], [5.837, 10.903, 16.981], [0.082, 6.584, 17.006], [2.955, 2.258, 17.021], [1.531, 10.92, 16.987], [4.405, 6.586, 17.01], [7.287, 2.271, 17.016], [3.686, 10.912, 18.374], [6.564, 6.583, 18.396], [0.792, 2.261, 18.406], [5.115, 0.648, 18.392], [8.008, 9.298, 18.374], [2.242, 4.969, 18.406], [2.234, 0.103, 18.391], [5.128, 8.745, 18.384], [8.005, 4.422, 18.405], [8.0, 12.526, 18.384], [2.252, 8.204, 18.379], [5.121, 3.878, 18.415], [1.525, 10.924, 19.76], [4.407, 6.582, 19.797], [7.279, 2.264, 19.797], [5.843, 10.91, 19.76], [0.084, 6.585, 19.769], [2.948, 2.261, 19.801]]}, "structure_relaxed_in_r2scan": {"lattice_angstrom": [[8.647, 0.0, 0.0], [0.0, 12.971, 0.0], [2.031, 3.609, 38.728]], "species": ["W", "Hf", "W", "W", "Hf", "Hf", "Hf", "W", "W", "W", "Hf", "Hf", "W", "W", "W", "W", "W", "W", "Zn", "Hf", "Hf", "Hf", "Hf", "Hf", "Hf", "W", "W", "W", "W", "W", "Te", "Te", "Te", "Te", "Hf", "Te", "Zn", "Te", "Zn", "Hf", "Zn", "Zn", "Zn", "Te", "Te", "Te", "Te", "Te", "Te", "Zn", "Zn", "Zn", "Zn", "Zn", "Zn", "Te", "Te", "Te", "Te", "Te", "Te", "Zn", "Zn", "Zn", "Zn", "Zn", "Zn", "Te", "Te", "Te", "Te", "Te", "Te", "Zn", "Zn", "Zn", "Zn", "Zn", "Zn", "Te", "Te", "Te", "Te", "Te", "Te", "Zn", "Zn", "Zn", "Zn", "Zn", "Zn", "Te", "Te", "Te", "Te", "Te", "Te", "Zn", "Zn", "Zn", "Zn", "Zn", "Zn", "Te", "Te", "Te", "Te", "Te", "Te", "Zn", "Zn", "Zn", "Zn", "Zn", "Zn", "Te", "Te", "Te", "Te", "Te", "Te", "Zn", "Zn", "Zn", "Zn", "Zn", "Zn", "Hf", "Te", "Te", "Te", "Te", "Te", "W", "W", "W", "W", "W", "W", "Hf", "Hf", "Hf", "Hf", "Hf", "Hf", "W", "W", "W", "W", "W", "W", "Hf", "Hf", "Hf", "Hf", "Hf", "Hf", "W", "W", "W", "W", "W", "W", "W", "W", "W", "W", "W", "W", "W", "W", "W", "Hf", "Hf", "Hf", "W", "W", "W", "Hf", "Hf", "Hf", "W", "W", "W", "W", "W", "W"], "cartesian_positions_angstrom": [[7.433, 5.157, -17.585], [1.692, 5.7, -17.544], [4.53, 9.454, -17.547], [0.218, 2.977, -17.522], [4.548, 4.559, -17.548], [7.422, 0.247, -17.528], [4.54, 1.367, -17.543], [5.984, 7.3, -17.52], [1.644, 0.808, -17.509], [3.082, 11.622, -17.51], [1.645, 8.897, -17.534], [7.419, 10.018, -17.463], [6.696, 3.018, -16.134], [8.187, 7.358, -16.139], [3.799, 7.291, -16.132], [0.85, 11.624, -16.107], [5.256, 11.592, -16.086], [2.378, 2.946, -16.058], [6.0, 0.826, -14.99], [0.276, 4.74, -15.032], [2.985, 9.968, -14.992], [5.977, 5.644, -14.963], [3.148, 0.322, -14.899], [0.134, 1.347, -14.8], [5.955, 8.871, -14.842], [4.534, 3.011, -14.705], [3.112, 5.11, -14.596], [1.719, 7.359, -14.681], [7.348, 11.611, -14.553], [0.139, 9.454, -14.455], [7.206, 3.402, -13.256], [1.28, 11.85, -13.289], [7.91, 7.009, -13.248], [4.871, 11.129, -13.211], [1.921, 3.222, -13.018], [4.17, 7.159, -13.003], [7.345, 0.43, -12.406], [4.13, 1.534, -12.329], [1.648, 8.972, -12.315], [4.536, 4.396, -12.073], [7.372, 10.002, -12.206], [1.13, 1.214, -11.323], [6.169, 6.49, -10.906], [2.104, 4.193, -10.206], [6.691, 12.829, -9.936], [6.52, 8.838, -9.956], [2.114, 8.235, -9.924], [2.203, 12.435, -9.765], [6.397, 4.14, -9.773], [4.399, 0.084, -8.524], [4.214, 8.8, -8.463], [0.057, 8.695, -8.41], [0.102, 12.926, -8.327], [4.17, 4.336, -8.366], [0.095, 4.349, -8.38], [4.311, 2.167, -6.882], [4.303, 6.553, -6.928], [4.345, 10.884, -6.88], [0.022, 2.172, -6.883], [-0.009, 6.5, -6.89], [8.642, 10.774, -6.803], [6.486, 10.809, -5.35], [6.486, 2.162, -5.35], [6.486, 6.486, -5.35], [2.162, 10.809, -5.35], [2.162, 2.162, -5.35], [2.162, 6.486, -5.35], [6.486, 12.971, -3.822], [6.486, 4.324, -3.822], [6.486, 8.647, -3.822], [2.162, 12.971, -3.822], [2.162, 4.324, -3.822], [2.162, 8.647, -3.822], [0.0, 8.647, -2.293], [0.0, 0.0, -2.293], [0.0, 4.324, -2.293], [4.324, 8.647, -2.293], [4.324, 0.0, -2.293], [4.324, 4.324, -2.293], [0.0, 10.809, -0.764], [0.0, 2.162, -0.764], [0.0, 6.486, -0.764], [4.324, 10.809, -0.764], [4.324, 2.162, -0.764], [4.324, 6.486, -0.764], [2.162, 6.486, 0.764], [2.162, 10.809, 0.764], [2.162, 2.162, 0.764], [6.486, 6.486, 0.764], [6.486, 10.809, 0.764], [6.486, 2.162, 0.764], [2.162, 8.647, 2.293], [2.162, 12.971, 2.293], [2.162, 4.324, 2.293], [6.486, 8.647, 2.293], [6.486, 12.971, 2.293], [6.486, 4.324, 2.293], [4.324, 4.324, 3.822], [4.324, 8.647, 3.822], [4.324, 0.0, 3.822], [8.647, 4.324, 3.822], [8.647, 8.647, 3.822], [8.647, 0.0, 3.822], [4.324, 6.486, 5.35], [4.324, 10.809, 5.35], [4.324, 2.162, 5.35], [8.647, 6.486, 5.35], [8.647, 10.809, 5.35], [8.647, 2.162, 5.35], [6.455, 2.045, 6.919], [6.482, 6.44, 6.824], [6.494, 10.883, 6.844], [2.168, 2.329, 6.886], [2.164, 6.544, 6.95], [2.146, 10.728, 6.888], [6.924, 4.288, 8.268], [6.114, 8.678, 8.293], [2.493, 4.391, 8.424], [2.104, 0.062, 8.325], [1.952, 8.694, 8.47], [6.383, 12.81, 8.614], [3.92, 9.381, 10.121], [3.866, 12.4, 10.196], [0.649, 4.032, 10.239], [0.685, 0.508, 10.458], [6.436, 4.904, 10.629], [6.8, 8.304, 10.673], [6.178, 11.047, 11.07], [4.107, 6.414, 11.324], [0.417, 6.851, 11.324], [3.379, 2.45, 11.353], [0.935, 10.752, 11.291], [6.954, 1.966, 11.375], [3.731, 10.916, 12.492], [0.819, 2.266, 12.604], [5.147, 8.784, 12.706], [8.052, 4.401, 12.708], [2.247, 0.076, 12.775], [6.573, 6.552, 12.78], [5.091, 0.555, 13.022], [2.285, 8.244, 13.01], [2.245, 4.899, 13.012], [8.035, 12.568, 13.063], [5.178, 3.905, 13.077], [7.966, 9.246, 13.083], [5.824, 10.91, 14.134], [1.601, 10.904, 14.167], [0.079, 6.549, 14.225], [4.425, 6.612, 14.225], [2.923, 2.226, 14.219], [7.32, 2.274, 14.219], [0.797, 3.856, 15.601], [0.821, 0.641, 15.607], [3.706, 9.296, 15.592], [3.669, 12.512, 15.606], [6.588, 4.982, 15.624], [6.556, 8.188, 15.62], [2.256, 6.576, 15.614], [8.015, 10.904, 15.606], [5.132, 2.252, 15.629], [0.818, 8.75, 15.624], [6.563, 0.091, 15.625], [3.687, 4.406, 15.632], [5.85, 10.902, 16.994], [0.092, 6.576, 17.01], [2.962, 2.246, 17.02], [1.539, 10.915, 16.996], [4.414, 6.581, 17.014], [7.292, 2.262, 17.019], [3.694, 10.906, 18.401], [6.571, 6.578, 18.412], [0.8, 2.252, 18.421], [5.129, 0.641, 18.406], [8.017, 9.289, 18.402], [2.252, 4.959, 18.412], [2.24, 0.096, 18.407], [5.135, 8.743, 18.4], [8.015, 4.414, 18.421], [8.008, 12.524, 18.408], [2.254, 8.2, 18.396], [5.126, 3.875, 18.418], [1.533, 10.916, 19.8], [4.408, 6.578, 19.82], [7.29, 2.258, 19.827], [5.856, 10.91, 19.796], [0.094, 6.576, 19.793], [2.953, 2.253, 19.826]]}}, {"contact_face": "(111)", "contact_strains_percent": [-3.3, -6.9], "area_angstrom2": 112.2, "formula": "Hf42Te54W65Zn47", "electron_barrier_eV": 1.33, "hole_barrier_eV": 0.63, "interface_energy_J_per_m2": 0.79, "rough_electron_barriers_at_the_semiconductors_upper_and_lower_faces_from_the_field_in_its_middle_eV": [1.4, 1.26], "k_mesh": [4, 2, 1], "largest_force_eV_per_angstrom": 0.102, "relaxation_settled": true, "thickest_mixed_layer_angstrom": 0.8, "contact_atoms": 107, "contact_atoms_over_3.6_angstrom_from_the_semiconductors": 75, "structure_from_the_learned_potential": {"lattice_angstrom": [[-8.647, 0.0, 0.0], [-4.324, -12.971, 0.0], [-2.778, -4.666, 42.303]], "species": ["W", "W", "W", "W", "W", "W", "W", "W", "W", "W", "W", "W", "W", "W", "W", "Hf", "Hf", "Hf", "Hf", "Hf", "W", "W", "W", "W", "W", "Hf", "Hf", "Hf", "Hf", "Hf", "Zn", "Te", "Te", "Te", "Te", "Te", "Zn", "Hf", "Te", "Zn", "Zn", "Zn", "Zn", "Te", "Te", "Te", "Te", "Te", "Te", "Zn", "Zn", "Zn", "Zn", "Zn", "Zn", "Te", "Te", "Te", "Te", "Te", "Te", "Zn", "Zn", "Zn", "Zn", "Zn", "Zn", "Te", "Te", "Te", "Te", "Te", "Te", "Zn", "Zn", "Zn", "Zn", "Zn", "Zn", "Te", "Te", "Te", "Te", "Te", "Te", "Zn", "Zn", "Zn", "Zn", "Zn", "Zn", "Te", "Te", "Te", "Te", "Te", "Te", "Zn", "Zn", "Zn", "Zn", "Zn", "Zn", "Te", "Te", "Te", "Te", "Te", "Te", "Zn", "Zn", "Zn", "Zn", "Zn", "Zn", "Te", "Te", "Te", "Te", "Te", "Te", "Zn", "Zn", "Hf", "Te", "Zn", "Zn", "Te", "Te", "Zn", "Te", "Te", "Te", "Hf", "Hf", "Hf", "Hf", "Hf", "W", "W", "W", "W", "W", "Hf", "Hf", "Hf", "Hf", "Hf", "W", "W", "W", "W", "W", "W", "W", "W", "W", "W", "W", "W", "W", "W", "W", "Hf", "Hf", "Hf", "Hf", "Hf", "W", "W", "W", "W", "W", "Hf", "Hf", "Hf", "Hf", "Hf", "W", "W", "W", "W", "W", "W", "W", "W", "W", "W", "W", "W", "W", "W", "W", "Hf", "Hf", "Hf", "Hf", "Hf", "W", "W", "W", "W", "W", "Hf", "Hf", "Hf", "Hf", "Hf"], "cartesian_positions_angstrom": [[-5.83, -8.193, -17.471], [-5.827, -0.371, -17.47], [-5.843, -5.569, -17.455], [-5.838, -2.977, -17.451], [-1.507, -0.392, -17.463], [-3.674, -1.689, -17.457], [-10.158, -10.757, -17.455], [-7.994, -9.481, -17.454], [-12.317, -12.044, -17.454], [-1.512, -2.985, -17.442], [-3.677, -6.866, -17.434], [-10.163, -8.161, -17.432], [-5.834, -10.782, -17.437], [-10.165, -5.57, -17.404], [-8.01, -4.273, -17.39], [-7.974, -1.627, -15.868], [-7.988, -6.901, -15.83], [-3.636, -4.282, -15.791], [-7.99, -12.081, -15.808], [-3.668, -9.47, -15.781], [-5.183, -6.939, -15.176], [-9.485, -9.397, -15.143], [-5.152, -1.631, -15.141], [-5.177, -12.098, -15.084], [-9.449, -4.236, -14.995], [-2.253, -1.654, -14.777], [-6.567, -4.207, -14.752], [-10.89, -12.039, -14.765], [-6.586, -9.514, -14.748], [-10.924, -6.871, -14.625], [-4.437, -8.369, -13.184], [-8.459, -6.062, -13.055], [-8.522, -2.329, -13.03], [-8.654, -10.897, -12.976], [-4.666, -5.557, -12.856], [-4.267, -10.99, -12.718], [-10.69, -9.077, -12.715], [-2.173, -4.137, -12.604], [-4.206, -2.019, -12.605], [-6.472, -12.681, -12.576], [-10.821, -6.685, -11.379], [-6.49, -2.044, -11.061], [-6.549, -6.424, -10.97], [-6.472, -8.809, -10.144], [-10.841, -12.731, -10.015], [-2.162, -0.203, -9.999], [-10.765, -8.839, -9.957], [-2.134, -4.408, -9.805], [-6.528, -4.22, -9.677], [-8.654, -12.934, -8.549], [-4.344, -12.91, -8.521], [-4.391, -8.678, -8.493], [-8.539, -8.692, -8.464], [-4.288, -4.307, -8.24], [-8.696, -4.301, -8.175], [-8.642, -6.551, -6.873], [-8.66, -2.07, -6.859], [-4.322, -6.542, -6.891], [-4.319, -2.088, -6.879], [-8.637, -10.825, -6.902], [-4.332, -10.796, -6.899], [-6.486, -10.809, -5.35], [-6.486, -6.486, -5.35], [-10.809, -10.809, -5.35], [-2.162, -6.486, -5.35], [-2.162, -2.162, -5.35], [-6.486, -2.162, -5.35], [-6.486, -8.647, -3.822], [-6.486, -4.324, -3.822], [-10.809, -8.647, -3.822], [-2.162, -4.324, -3.822], [-2.162, 0.0, -3.822], [-6.486, 0.0, -3.822], [-4.324, -12.971, -2.293], [-4.324, -8.647, -2.293], [-8.647, -12.971, -2.293], [-8.647, -8.647, -2.293], [-8.647, -4.324, -2.293], [-4.324, -4.324, -2.293], [-4.324, -10.809, -0.764], [-4.324, -6.486, -0.764], [-8.647, -10.809, -0.764], [-8.647, -6.486, -0.764], [-8.647, -2.162, -0.764], [-4.324, -2.162, -0.764], [-6.486, -2.162, 0.764], [-10.809, -10.809, 0.764], [-2.162, -2.162, 0.764], [-6.486, -10.809, 0.764], [-6.486, -6.486, 0.764], [-2.162, -6.486, 0.764], [-6.486, 0.0, 2.293], [-10.809, -8.647, 2.293], [-2.162, 0.0, 2.293], [-6.486, -8.647, 2.293], [-6.486, -4.324, 2.293], [-2.162, -4.324, 2.293], [-4.324, -4.324, 3.822], [-8.647, -12.971, 3.822], [-8.647, -4.324, 3.822], [-4.324, -12.971, 3.822], [-4.324, -8.647, 3.822], [-8.647, -8.647, 3.822], [-4.324, -2.162, 5.35], [-8.647, -10.809, 5.35], [-8.647, -2.162, 5.35], [-4.324, -10.809, 5.35], [-4.324, -6.486, 5.35], [-8.647, -6.486, 5.35], [-10.823, -6.623, 6.808], [-2.181, -2.072, 6.884], [-6.471, -6.488, 6.853], [-6.492, -2.18, 6.94], [-10.812, -10.808, 6.921], [-6.484, -10.703, 6.869], [-6.076, -4.347, 8.349], [-2.188, -4.361, 8.269], [-11.057, -8.667, 8.393], [-6.27, -8.603, 8.386], [-6.419, -12.873, 8.498], [-6.667, -0.062, 8.656], [-8.662, -8.496, 9.15], [-8.432, -4.53, 9.123], [-4.486, -12.896, 10.74], [-8.743, -6.472, 10.923], [-7.402, -12.635, 10.934], [-2.469, -4.694, 10.882], [-4.186, -2.477, 11.173], [-4.219, -10.215, 11.249], [-6.106, -0.664, 11.255], [-8.684, -2.723, 11.296], [-8.731, -10.126, 11.4], [-4.613, -6.666, 11.579], [-2.05, -1.245, 13.049], [-6.402, -8.911, 13.09], [-10.75, -11.466, 13.082], [-6.346, -3.786, 13.085], [-10.666, -6.383, 13.135], [-7.794, -1.075, 13.347], [-3.461, -3.92, 13.395], [-3.519, -8.805, 13.446], [-7.76, -11.679, 13.43], [-7.764, -6.354, 13.448], [-4.957, -1.164, 14.051], [-4.975, -11.553, 14.066], [-9.272, -3.799, 14.119], [-9.299, -8.928, 14.162], [-4.97, -6.333, 14.373], [-7.11, -2.445, 15.716], [-2.783, -2.483, 15.73], [-7.119, -10.256, 15.748], [-11.446, -12.829, 15.733], [-11.444, -10.239, 15.756], [-0.626, -1.175, 15.742], [-9.28, -11.543, 15.744], [-7.119, -12.861, 15.747], [-4.956, -8.956, 15.78], [-9.265, -6.354, 15.8], [-4.951, -3.743, 15.78], [-7.124, -7.662, 15.812], [-7.121, -5.041, 15.806], [-2.781, -5.055, 15.823], [-2.786, -7.653, 15.837], [-4.963, -1.164, 17.459], [-4.964, -11.546, 17.467], [-9.285, -8.958, 17.499], [-4.968, -6.352, 17.54], [-9.28, -3.749, 17.483], [-10.73, -6.354, 18.08], [-6.41, -3.746, 18.047], [-2.088, -1.159, 18.023], [-10.734, -11.546, 18.032], [-6.412, -8.959, 18.056], [-3.531, -3.747, 18.606], [-7.855, -1.159, 18.581], [-7.858, -11.546, 18.592], [-3.535, -8.958, 18.617], [-7.858, -6.353, 18.621], [-10.026, -5.053, 20.319], [-5.7, -2.457, 20.306], [-5.7, -12.838, 20.305], [-10.027, -10.249, 20.318], [-5.703, -7.655, 20.326], [-3.541, -6.353, 20.33], [-7.863, -3.753, 20.308], [-3.539, -1.16, 20.303], [-12.188, -11.543, 20.314], [-7.865, -8.951, 20.32], [-10.027, -7.656, 20.333], [-5.702, -5.053, 20.321], [-1.377, -2.455, 20.303], [-10.026, -12.837, 20.303], [-5.702, -10.249, 20.32], [-3.546, -3.75, 22.023], [-7.872, -1.161, 22.018], [-7.87, -11.541, 22.02], [-3.548, -8.952, 22.044], [-7.873, -6.353, 22.025], [-9.322, -8.95, 22.597], [-4.996, -6.351, 22.579], [-9.315, -3.752, 22.572], [-4.994, -1.162, 22.577], [-4.996, -11.545, 22.596], [-10.765, -6.35, 23.14], [-6.439, -3.755, 23.135], [-2.117, -1.161, 23.14], [-10.772, -11.537, 23.148], [-6.441, -8.95, 23.153]]}, "structure_relaxed_in_r2scan": {"lattice_angstrom": [[-8.647, 0.0, 0.0], [-4.324, -12.971, 0.0], [-2.75, -4.68, 42.377]], "species": ["W", "W", "W", "W", "W", "W", "W", "W", "W", "W", "W", "W", "W", "W", "W", "Hf", "Hf", "Hf", "Hf", "Hf", "W", "W", "W", "W", "W", "Hf", "Hf", "Hf", "Hf", "Hf", "Zn", "Te", "Te", "Te", "Te", "Te", "Zn", "Hf", "Te", "Zn", "Zn", "Zn", "Zn", "Te", "Te", "Te", "Te", "Te", "Te", "Zn", "Zn", "Zn", "Zn", "Zn", "Zn", "Te", "Te", "Te", "Te", "Te", "Te", "Zn", "Zn", "Zn", "Zn", "Zn", "Zn", "Te", "Te", "Te", "Te", "Te", "Te", "Zn", "Zn", "Zn", "Zn", "Zn", "Zn", "Te", "Te", "Te", "Te", "Te", "Te", "Zn", "Zn", "Zn", "Zn", "Zn", "Zn", "Te", "Te", "Te", "Te", "Te", "Te", "Zn", "Zn", "Zn", "Zn", "Zn", "Zn", "Te", "Te", "Te", "Te", "Te", "Te", "Zn", "Zn", "Zn", "Zn", "Zn", "Zn", "Te", "Te", "Te", "Te", "Te", "Te", "Zn", "Zn", "Hf", "Te", "Zn", "Zn", "Te", "Te", "Zn", "Te", "Te", "Te", "Hf", "Hf", "Hf", "Hf", "Hf", "W", "W", "W", "W", "W", "Hf", "Hf", "Hf", "Hf", "Hf", "W", "W", "W", "W", "W", "W", "W", "W", "W", "W", "W", "W", "W", "W", "W", "Hf", "Hf", "Hf", "Hf", "Hf", "W", "W", "W", "W", "W", "Hf", "Hf", "Hf", "Hf", "Hf", "W", "W", "W", "W", "W", "W", "W", "W", "W", "W", "W", "W", "W", "W", "W", "Hf", "Hf", "Hf", "Hf", "Hf", "W", "W", "W", "W", "W", "Hf", "Hf", "Hf", "Hf", "Hf"], "cartesian_positions_angstrom": [[-5.826, -8.178, -17.484], [-5.832, -0.366, -17.489], [-5.837, -5.566, -17.478], [-5.839, -2.972, -17.477], [-1.51, -0.379, -17.468], [-3.682, -1.677, -17.476], [-10.151, -10.748, -17.466], [-7.994, -9.473, -17.463], [-12.322, -12.041, -17.454], [-1.506, -2.975, -17.452], [-3.68, -6.859, -17.458], [-10.158, -8.155, -17.449], [-5.824, -10.768, -17.458], [-10.158, -5.563, -17.427], [-8.004, -4.27, -17.423], [-7.978, -1.64, -15.866], [-7.994, -6.882, -15.836], [-3.649, -4.269, -15.863], [-7.986, -12.065, -15.85], [-3.652, -9.464, -15.822], [-5.182, -6.916, -15.181], [-9.449, -9.367, -15.134], [-5.125, -1.626, -15.151], [-5.153, -12.134, -15.079], [-9.44, -4.239, -15.04], [-2.276, -1.681, -14.801], [-6.522, -4.22, -14.773], [-10.883, -12.02, -14.761], [-6.58, -9.528, -14.756], [-10.946, -6.835, -14.644], [-4.479, -8.374, -13.222], [-8.458, -6.078, -13.072], [-8.54, -2.317, -13.054], [-8.662, -10.925, -13.002], [-4.676, -5.592, -12.79], [-4.256, -10.975, -12.719], [-10.696, -9.051, -12.758], [-2.176, -4.155, -12.648], [-4.243, -2.081, -12.619], [-6.46, -12.723, -12.661], [-10.794, -6.663, -11.348], [-6.513, -2.077, -11.065], [-6.464, -6.447, -10.909], [-6.484, -8.838, -10.108], [-10.845, -12.754, -10.012], [-2.17, -0.135, -10.035], [-10.763, -8.84, -9.987], [-2.14, -4.376, -9.819], [-6.545, -4.23, -9.642], [-8.655, -12.944, -8.564], [-4.355, -12.917, -8.535], [-4.395, -8.68, -8.494], [-8.544, -8.691, -8.456], [-4.29, -4.304, -8.24], [-8.72, -4.307, -8.164], [-8.648, -6.559, -6.86], [-8.667, -2.067, -6.852], [-4.319, -6.543, -6.887], [-4.313, -2.086, -6.87], [-8.64, -10.832, -6.903], [-4.33, -10.803, -6.899], [-6.486, -10.809, -5.35], [-6.486, -6.486, -5.35], [-10.809, -10.809, -5.35], [-2.162, -6.486, -5.35], [-2.162, -2.162, -5.35], [-6.486, -2.162, -5.35], [-6.486, -8.647, -3.822], [-6.486, -4.324, -3.822], [-10.809, -8.647, -3.822], [-2.162, -4.324, -3.822], [-2.162, 0.0, -3.822], [-6.486, 0.0, -3.822], [-4.324, -12.971, -2.293], [-4.324, -8.647, -2.293], [-8.647, -12.971, -2.293], [-8.647, -8.647, -2.293], [-8.647, -4.324, -2.293], [-4.324, -4.324, -2.293], [-4.324, -10.809, -0.764], [-4.324, -6.486, -0.764], [-8.647, -10.809, -0.764], [-8.647, -6.486, -0.764], [-8.647, -2.162, -0.764], [-4.324, -2.162, -0.764], [-6.486, -2.162, 0.764], [-10.809, -10.809, 0.764], [-2.162, -2.162, 0.764], [-6.486, -10.809, 0.764], [-6.486, -6.486, 0.764], [-2.162, -6.486, 0.764], [-6.486, 0.0, 2.293], [-10.809, -8.647, 2.293], [-2.162, 0.0, 2.293], [-6.486, -8.647, 2.293], [-6.486, -4.324, 2.293], [-2.162, -4.324, 2.293], [-4.324, -4.324, 3.822], [-8.647, -12.971, 3.822], [-8.647, -4.324, 3.822], [-4.324, -12.971, 3.822], [-4.324, -8.647, 3.822], [-8.647, -8.647, 3.822], [-4.324, -2.162, 5.35], [-8.647, -10.809, 5.35], [-8.647, -2.162, 5.35], [-4.324, -10.809, 5.35], [-4.324, -6.486, 5.35], [-8.647, -6.486, 5.35], [-10.821, -6.61, 6.823], [-2.172, -2.068, 6.889], [-6.474, -6.482, 6.841], [-6.499, -2.164, 6.948], [-10.815, -10.781, 6.917], [-6.48, -10.691, 6.864], [-6.072, -4.344, 8.33], [-2.232, -4.336, 8.31], [-11.097, -8.663, 8.396], [-6.277, -8.593, 8.373], [-6.446, -12.852, 8.489], [-6.646, -0.065, 8.686], [-8.685, -8.496, 9.096], [-8.44, -4.563, 9.054], [-4.489, -12.933, 10.747], [-8.732, -6.478, 10.906], [-7.43, -12.674, 10.919], [-2.283, -4.61, 10.988], [-4.209, -2.506, 11.186], [-4.223, -10.248, 11.278], [-6.074, -0.651, 11.309], [-8.614, -2.714, 11.262], [-8.702, -10.115, 11.398], [-4.57, -6.664, 11.589], [-2.075, -1.243, 13.028], [-6.401, -8.904, 13.096], [-10.773, -11.475, 13.081], [-6.37, -3.78, 13.088], [-10.645, -6.399, 13.137], [-7.817, -1.069, 13.366], [-3.476, -3.936, 13.396], [-3.509, -8.788, 13.449], [-7.797, -11.707, 13.395], [-7.762, -6.378, 13.448], [-4.97, -1.178, 14.082], [-4.999, -11.555, 14.075], [-9.28, -3.788, 14.114], [-9.298, -8.96, 14.173], [-4.965, -6.344, 14.359], [-7.128, -2.454, 15.737], [-2.795, -2.482, 15.734], [-7.129, -10.263, 15.742], [-11.464, -12.838, 15.741], [-11.462, -10.247, 15.756], [-0.637, -1.182, 15.732], [-9.289, -11.546, 15.74], [-7.133, -12.86, 15.734], [-4.968, -8.959, 15.793], [-9.272, -6.357, 15.798], [-4.956, -3.751, 15.78], [-7.138, -7.66, 15.814], [-7.128, -5.046, 15.805], [-2.783, -5.057, 15.803], [-2.796, -7.657, 15.827], [-4.967, -1.165, 17.455], [-4.975, -11.551, 17.468], [-9.295, -8.963, 17.49], [-4.975, -6.353, 17.539], [-9.289, -3.756, 17.478], [-10.735, -6.36, 18.094], [-6.412, -3.75, 18.078], [-2.09, -1.163, 18.044], [-10.74, -11.552, 18.054], [-6.419, -8.962, 18.082], [-3.53, -3.754, 18.627], [-7.858, -1.168, 18.601], [-7.861, -11.549, 18.609], [-3.538, -8.96, 18.641], [-7.86, -6.356, 18.64], [-10.02, -5.056, 20.349], [-5.694, -2.462, 20.34], [-5.695, -12.841, 20.332], [-10.022, -10.254, 20.342], [-5.698, -7.656, 20.357], [-3.535, -6.355, 20.353], [-7.859, -3.756, 20.341], [-3.532, -1.165, 20.328], [-12.181, -11.55, 20.34], [-7.86, -8.957, 20.344], [-10.021, -7.657, 20.356], [-5.697, -5.057, 20.352], [-1.372, -2.46, 20.333], [-10.02, -12.843, 20.327], [-5.695, -10.253, 20.349], [-3.531, -3.756, 22.06], [-7.858, -1.168, 22.059], [-7.854, -11.547, 22.055], [-3.536, -8.956, 22.078], [-7.858, -6.356, 22.063], [-9.307, -8.954, 22.616], [-4.978, -6.355, 22.617], [-9.303, -3.758, 22.611], [-4.975, -1.165, 22.608], [-4.976, -11.549, 22.626], [-10.744, -6.356, 23.203], [-6.418, -3.759, 23.195], [-2.092, -1.164, 23.196], [-10.748, -11.552, 23.204], [-6.424, -8.954, 23.205]]}}], "notes_on_the_results": {"notes": ["in cells 1 and 2 the two interfaces together are rich in the semiconductor's anions, as the search could choose among a face's endings and add atoms; a real contact with fewer to draw on could have another barrier", "in 1 of its 2 cells the two crystals have mixed, so the interface isn't abrupt: the barrier there is that of the mixed layer found, and not of the contact's own crystal and face, and the interface energy includes the heat of that reaction, as far as this thin cell and short search let it go", "the search could add or remove atoms at the chemical potentials given, as if from a reservoir, and the interface energy includes what that gained; had the two crystals been their only source, with pure elements left over, the same cells would give 1.32 J/m², or less if those elements reacted in turn", "the calculated gap is 0.2 to 0.4 eV narrower than the measured one"]}, "run_times": ["structure search with the learned potential PET-MAD, 2 runs (187 to 208 atoms): 1,252 to 1,340 s each on 16 vCPUs (AMD EPYC).", "r²SCAN relaxation in our DFT code, 2 runs (187 to 208 atoms): 289 to 519 s each on 60 vCPUs (AMD EPYC).", "r²SCAN single point in our DFT code (187 atoms): 784 s on 60 vCPUs (AMD EPYC).", "r²SCAN single point in our DFT code (208 atoms): 379 s on 60 vCPUs (AMD EPYC)."]}